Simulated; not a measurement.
{"formula": "K3Ti2TaO8", "space_group": "P-3m1", "property": "band gap", "method": {"name": "HSE06, without phonons or spin–orbit coupling, but for the values that name the coupling", "program": "dft"}, "notes": ["HSE06's band edges were sought on its k-mesh, at points where the ground state's bands lie at or near their edges, and where its own levels pointed to a narrower gap. So a place that symmetry doesn't fix is usually taken from those bands, and is only rough.", "The change that spin–orbit coupling makes to the gap is from HSE06 made self-consistent with it.", "Coordinates of k are in the reciprocal axes of the conventional cell."], "values": {"band_gap_eV": 4.57, "gap_type": "indirect", "valence_top_at": "M", "conduction_bottom_at": "Γ", "least_direct_gap_eV": 4.75, "least_direct_gap_at": "near k = (0.06, 0, 0.11)", "band_gap_with_spin_orbit_eV": 4.48, "least_direct_gap_with_spin_orbit_eV": 4.67}, "structure": {"cell": {"a": 5.798, "c": 7.448}, "sites": [["K", "1a", 0, 0, 0], ["K", "2d", "1/3", "2/3", 0.3138], ["Ti", "2d", "1/3", "2/3", 0.7489], ["Ta", "1b", 0, 0, 0.5], ["O", "2d", "1/3", "2/3", 0.9759], ["O", "6i", 0.1608, 0.8392, 0.6557]], "relaxed_in": "r²SCAN", "starting_structure": "a calculated one from the Alexandria database"}, "ground_state": {"method": "r²SCAN", "program": "dft", "energy_above_hull_meV_per_atom": 52, "band_gap_eV": 3.47, "band_gap_with_spin_orbit_eV": 3.38, "magnetic_order": "none"}, "notes_on_the_results": {"on_the_method": {"known_error": "In our tests on 35 oxides of early transition metals to which it gave over 4 eV, HSE06's gap was always wider than the measured one, mostly an edge of absorption, by 1.0 eV on average."}}, "run_times": {"this_property": ["HSE06 single point with band energies, 2 runs (14 atoms): 15 s (18 k-points, bands at 2 k-points) and 23 s (36 k-points, bands at 4 k-points) on 16 vCPUs (Intel Xeon).", "HSE06+SOC single point with band energies (14 atoms, 18 k-points, bands at 2 k-points): 47 s on 16 vCPUs (AMD EPYC).", "Together these used 23 vCPU-minutes."]}}